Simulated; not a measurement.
{"formula": "Ca2LaCu2GaO7", "space_group": "P1", "property": "relaxed structure and formation energy", "method": {"name": "r²SCAN+U (U = 3 eV on Cu)", "program": "dft", "known_error": "On oxides, oxysalts and halides of mono- and divalent Cu in our tests, each left out of the fit of its elements' energies, it missed measured formation enthalpies by 0.02 eV per atom on average. Its competing phases and elements may have used any of our builds. Put on one zero, their energies agreed within 0.13 meV per atom in nine of ten, but about one magnetic run in fifty ended in another state."}, "notes": ["The hull is built from a list of measured and predicted phases of these elements, in the same method. Most of those were relaxed by a learned potential and then loosely by DFT, which in a few left the potential's cell as it was.", "The energies of the metals with a U, and of O₂, F₂ and Cl₂, each have a shift that is fitted to measured formation enthalpies.", "A label such as Ca1 counts that element's sites, in the structure's order.", "In our tests on ten oxides and oxychlorides of divalent Cu, the gap in r²SCAN with a U missed measured ones by 0.4 eV on average, and was from 1.0 too narrow to 0.4 too wide.", "r²SCAN+U can choose the wrong magnetic order, or give one to a crystal that really has none."], "caution": "Some of these results are doubtful; see the notes after them.", "values": {"formation_energy_eV_per_atom": -2.412, "energy_above_hull_meV_per_atom": 40, "band_gap_eV": 0.91, "gap_is_direct": false, "least_direct_gap_eV": 1.54, "density_g_per_cm3": 5.29, "volume_Å3_per_atom": 12.76, "magnetic_order": "ferrimagnetic", "kind_of_order_is_decided_in_this_method": true, "net_moment_μB_per_formula_unit": 0.0, "dimensions_of_bonding": 3, "is_polar": true, "nearest_neighbours_Å": {"Ga–O": 1.79, "Cu–O": 1.92, "Ca–O": 2.28, "La–O": 2.41}, "neighbours": {"Ca1 and Ca3": "8 O (7 at 2.28 to 2.79 and 1 at 3.17 to 3.18 Å) and 2 Cu at 3.02 to 3.04 Å [1 more O at 3.45 to 3.46 Å]", "Ca2": "8 O (7 at 2.33 to 2.61 and 1 at 3.03 Å) [distorted CaO₈ cube]", "Ca4": "8 O (6 at 2.32 to 2.68 and 2 at 3.02 to 3.07 Å) [1 more O at 3.36 Å]", "La1": "8 O (7 at 2.41 to 2.65 and 1 at 2.99 Å) [1 more O at 3.31 Å]", "La2": "8 O at 2.43 to 2.67 Å and 8 Cu at 3.19 to 3.32 Å [distorted LaO₈ cube]", "Cu1 and Cu3": "5 O (4 at 1.92 to 1.97 and 1 at 2.26 Å) [CuO₅ square pyramid]", "Cu2": "5 O (4 at 1.93 to 1.98 and 1 at 2.33 Å), 1 Ca at 3.13 Å and 4 La (1 at 3.16, 1 at 3.19 and 2 at 3.25 Å) [CuO₅ square pyramid]", "Cu4": "5 O (4 at 1.93 to 1.96 and 1 at 2.33 Å), 2 Ca at 3.09 and 3.20 Å and 3 La (1 at 3.13, 1 at 3.18 and 1 at 3.20 Å) [CuO₅ square pyramid]", "Ga1 and Ga2": "4 O at 1.79 to 1.92 Å [GaO₄ tetrahedron, angles 104 to 121°]", "O1": "2 Ga at 1.89 and 1.90 Å (124° apart) and 2 Ca at 2.40 and 2.48 Å", "O2 and O9": "1 Ga at 1.79 Å, 1 Cu at 2.26 Å and 3 Ca (2 at 2.28 to 2.39 and 1 at 3.17 to 3.18 Å)", "O3, O4, O10 and O11": "2 Cu at 1.92 to 1.97 Å (163 to 175° apart), 1 La at 2.43 to 2.53 Å and 3 Ca at 2.33 to 2.79 Å", "O5": "1 Ga at 1.83 Å, 1 Cu at 2.33 Å, 1 La at 2.41 Å and 2 Ca at 2.45 and 3.07 Å", "O6 and O13": "2 Cu at 1.94 to 1.98 Å (165 to 169° apart), 2 Ca at 2.41 to 2.68 Å and 2 La at 2.47 to 2.65 Å", "O7 and O14": "2 Cu at 1.93 to 1.94 Å (165° apart), 2 Ca (1 at 2.43 to 2.45 and 1 at 3.02 to 3.03 Å) and 2 La at 2.48 to 2.67 Å", "O8": "2 Ga at 1.91 and 1.92 Å (124° apart), 1 Ca at 2.41 Å and 1 La at 2.51 Å", "O12": "1 Ga at 1.83 Å, 1 Ca at 2.32 Å, 1 Cu at 2.33 Å and 2 La at 2.59 and 2.99 Å"}, "shortest_distances_of_other_pairs_Å": {"Ca–Ca": 3.19, "Ca–La": 3.33, "Ga–Ga": 3.34, "Ca–Ga": 3.35, "La–Ga": 3.43, "Cu–Cu": 3.46, "Cu–Ga": 3.75}, "lowest_mixture_of_other_formulas": [{"formula": "CaLaGaO4", "space_group": "Pnma", "share_of_atoms": 0.538, "formation_energy_eV_per_atom": -3.138, "structure_is_from": "the Materials Project"}, {"formula": "CaCu3O4", "space_group": "Pm-3n", "share_of_atoms": 0.369, "formation_energy_eV_per_atom": -1.446, "structure_is_from": "the Materials Project"}, {"formula": "Ca2CuO3", "space_group": "Immm", "share_of_atoms": 0.092, "formation_energy_eV_per_atom": -2.476, "structure_is_from": "the Materials Project"}], "energy_above_that_mixture_meV_per_atom": 40}, "structure": {"cell": {"a": 5.39, "b": 5.532, "c": 11.711, "alpha": 77.3, "beta": 77.09, "gamma": 89.91}, "sites": [["Ca", "1a", 0, 0, 0], ["Ca", "1a", 0.154, 0.0984, 0.7139], ["Ca", "1a", 0.4988, 0.4294, 0.0025], ["Ca", "1a", 0.8082, 0.8102, 0.3922], ["La", "1a", 0.3163, 0.2518, 0.4015], ["La", "1a", 0.6674, 0.6139, 0.7043], ["Cu", "1a", 0.0879, 0.5351, 0.8604], ["Cu", "1a", 0.2507, 0.6935, 0.5466], ["Cu", "1a", 0.5864, 0.0325, 0.8596], ["Cu", "1a", 0.7495, 0.1988, 0.5487], ["Ga", "1a", 0.3828, 0.8066, 0.1944], ["Ga", "1a", 0.8873, 0.443, 0.1952], ["O", "1a", 0.0323, 0.752, 0.1992], ["O", "1a", 0.0501, 0.3639, 0.0581], ["O", "1a", 0.3483, 0.7795, 0.8538], ["O", "1a", 0.3449, 0.2887, 0.8337], ["O", "1a", 0.3922, 0.8638, 0.3414], ["O", "1a", 0.4702, 0.9634, 0.5635], ["O", "1a", 0.5322, 0.4767, 0.5331], ["O", "1a", 0.5352, 0.4937, 0.1954], ["O", "1a", 0.5463, 0.0125, 0.0579], ["O", "1a", 0.8503, 0.7955, 0.85], ["O", "1a", 0.8411, 0.3003, 0.8411], ["O", "1a", 0.884, 0.2379, 0.3415], ["O", "1a", 0.9771, 0.9218, 0.5567], ["O", "1a", 1.0223, 0.4141, 0.5596]], "relaxed_in": "r²SCAN+U (U = 3 eV on Cu)", "before_relaxation": {"source": "a calculated one from the Materials Project", "space_group": "P1", "cell": {"a": 5.416, "b": 5.574, "c": 11.827, "alpha": 76.8, "beta": 76.88, "gamma": 89.93}, "sites": [["Ca", "1a", 0, 0, 0], ["Ca", "1a", 0.1554, 0.1054, 0.7094], ["Ca", "1a", 0.4978, 0.4255, 0.0037], ["Ca", "1a", 0.8027, 0.7979, 0.3968], ["La", "1a", 0.3039, 0.2411, 0.4036], ["La", "1a", 0.6585, 0.615, 0.7028], ["Cu", "1a", 0.0833, 0.5387, 0.8559], ["Cu", "1a", 0.2355, 0.687, 0.5512], ["Cu", "1a", 0.5836, 0.0341, 0.855], ["Cu", "1a", 0.7348, 0.1931, 0.553], ["Ga", "1a", 0.3739, 0.8019, 0.1961], ["Ga", "1a", 0.8785, 0.4363, 0.1964], ["O", "1a", 0.0177, 0.7479, 0.2012], ["O", "1a", 0.0333, 0.3676, 0.0556], ["O", "1a", 0.3351, 0.7901, 0.8503], ["O", "1a", 0.3419, 0.2936, 0.8356], ["O", "1a", 0.3837, 0.859, 0.3425], ["O", "1a", 0.4742, 0.9417, 0.5625], ["O", "1a", 0.4863, 0.4409, 0.5464], ["O", "1a", 0.5198, 0.4841, 0.1982], ["O", "1a", 0.5309, 0.0072, 0.0562], ["O", "1a", 0.8344, 0.7875, 0.8507], ["O", "1a", 0.8427, 0.2968, 0.8363], ["O", "1a", 0.878, 0.2257, 0.3416], ["O", "1a", 0.9803, 0.9356, 0.5625], ["O", "1a", 0.9878, 0.4424, 0.5464]]}}, "notes_on_the_results": {"notes": ["DFT reaches this structure both by itself and after a learned potential has taken the relaxation's first steps. No distortion of lower symmetry was looked for, except any that an order of spins or orbitals brings, so the crystal may be unstable against one.", "Through its 8 O, each Ca shares faces with 0 to 3 Ca, 0 to 3 La and 0 to 3 Cu, edges with 0 to 4 La, 1 to 8 Cu and 0 to 1 Ga, and corners with 5 to 8 Ca, 0 to 4 La and 0 to 3 Ga. Through its 8 O, La1 shares faces with 3 Ca and 3 Cu, edges with 1 Cu and 1 Ga, and corners with 3 Ca, 6 La and 3 Ga. Through its 8 O, La2 shares faces with 2 Ca, edges with 4 Ca and 8 Cu, and corners with 4 Ca and 4 La. Through their 5 O, Cu1 and Cu3 each share faces with 3 Ca, edges with 3 Ca and 2 La, and corners with 4 Cu (Cu–O–Cu 163 to 175°) and 1 Ga. Through its 5 O, Cu2 shares faces with 2 Ca and 1 La, edges with 2 Ca and 3 La, and corners with 4 Cu (Cu–O–Cu 165 to 169°) and 1 Ga. Through its 5 O, Cu4 shares faces with 1 Ca and 2 La, edges with 3 Ca and 2 La, and corners with 4 Cu (Cu–O–Cu 165 to 169°) and 1 Ga. Through its 4 O, Ga1 shares edges with 2 Ca, and corners with 4 Ca, 2 La, 2 Cu and 2 Ga (Ga–O–Ga 124°). Through its 4 O, Ga2 shares edges with 1 Ca and 1 La, and corners with 5 Ca, 1 La, 2 Cu and 2 Ga (Ga–O–Ga 124°).", "The formation energy is relative to fcc Ca, double hcp La, Cu's fitted energy, α-Ga and O₂'s fitted energy.", "Another structure of this formula, one from the Materials Project in space group Ima2, lies 8 meV per atom above the crystal.", "Its opposed Cu moments are equal, as in an antiferromagnet, and it counts as ferrimagnetic only because no symmetry relates their sites.", "Occupations of the d shells' natural orbitals, out of 1 for each spin, with U = 3 eV on Cu: Cu1, majority 1.00 × 3, 0.98, 0.97 and minority 1.00 × 3, 0.97, 0.43; Cu2, majority 1.00 × 3, 0.98, 0.97 and minority 1.00 × 3, 0.97, 0.43; Cu3, majority 1.00 × 3, 0.98, 0.97 and minority 1.00 × 3, 0.97, 0.42; Cu4, majority 1.00 × 2, 0.99, 0.98, 0.97 and minority 1.00 × 2, 0.99, 0.97, 0.43.", "The electrons with a U may settle in several states, and this is the lowest that a search found in this cell.", "The band gap is indirect, from the zone-boundary point k = (0, 0.5, 0) to the zone-boundary point k = (0.5, 0.5, 0.5). Both edges of the gap belong to the spin of the positive moments. The least direct gap within one spin lies at the zone-boundary point k = (0.5, 0.5, 0.5). Here k is in the reciprocal axes of the conventional cell."]}, "run_times": {"relaxation_and_ground_state": ["The learned potential PET-MAD, first guess at the structure, which DFT may not use (26 atoms): 15 s on 4 vCPUs (AMD EPYC).", "r²SCAN+U single point, 48 runs: from 14 s (26 atoms, 24 k-points, spin-polarised, light settings) to 3.4 min (26 atoms, 324 k-points, spin-polarised) on 16 vCPUs (AMD EPYC), summing to 46 min.", "r²SCAN+U search for the lowest filling of the orbitals, 3 runs (26 atoms, 9 k-points, spin-polarised, light settings): 34 s to 4.5 min each on 4 vCPUs (AMD EPYC), summing to 8.9 min.", "r²SCAN+U relaxation, 5 runs (spin-polarised): from 86 s (26 atoms, 48 k-points, 6 steps) to 6.0 min (26 atoms, 324 k-points, 6 steps) on 16 vCPUs (AMD EPYC), summing to 14 min.", "r²SCAN+U single point with band energies, 3 runs (26 atoms, 168 k-points, spin-polarised): from 89 s (bands at 30 k-points) to 3.5 min (bands at 243 k-points) on 16 vCPUs (AMD EPYC), summing to 6.6 min.", "Together these used 18 vCPU-hours."]}}